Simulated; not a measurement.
{"formula": "CsGd2CuTeS3", "space_group": "Cmcm", "property": "orbital make-up of the electronic states", "method": {"name": "r²SCAN+rVV10, with Löwdin's projections of the states", "program": "our DFT code", "known_error": "In our tests on 61 crystals, our DFT code and VASP agreed within 0.05 eV on a centre and 1 point on a share nine times in ten, but another choice of orbitals often changes a share by 10 to 60% of itself, and typically moves a centre by 0.1 eV, or by 0.3 for an early metal's d and 0.7 for a metal's p."}, "notes": ["Our DFT code projects the states on free atoms' orbitals, made orthogonal by Löwdin's method, and our own script averages over energy, so counts and shares are approximate.", "A shell's centre is the mean energy of the middle 80% of its filled states, over all its element's atoms, and its marks are the means around their 10% and 90% points. Its count includes its share of the bonds, so a formally empty shell has one too.", "r²SCAN puts Gd's filled 4f states about 3 eV too high, and its empty ones too low.", "Energies are from the valence-band top, and states are counted down to −12 eV, or −17 for Cs 5p, Gd 5d, Te 5s, Te 5p and S 3p. A shell may have gaps between its marks, so its centre is a mean and needn't be a level. Weight in a distant band can pull a mark far out, and the centre too.", "The shares of the highest filled and the lowest empty state are means over any states that are degenerate with them. Those within 0.3 eV can differ, since a flatter band nearby can outweigh that state.", "The rest of the states lies in shells that aren't named, such as most elements' outer s, or in no orbital, as between the atoms. Most metals' empty p shells aren't projected on, so their neighbours' counts and shares take in part of that weight.", "The empty d shell of Cs isn't projected on, so the other atoms' shares take in part of that weight.", "The d shell of Gd is wide enough to take in part of the neighbours' states, so its weight in the filled states can be too high.", "These states are calculated without spin–orbit coupling, which would split Cs 5p, Gd 4f and Te 5p.", "The remaining notes are on the crystal's structure and ground state.", "The gap in r²SCAN+rVV10 is typically 20 to 30% too narrow, by our tests.", "r²SCAN+rVV10 can choose the wrong magnetic order, or give one to a crystal that really has none."], "values": {"filled_shells": {"Cs 5p": {"electrons_per_atom": 6.0, "centre_eV": -8.05, "lower_mark_eV": -8.4, "upper_mark_eV": -7.4}, "Gd 5d": {"electrons_per_atom": 1.9, "centre_eV": null, "lower_mark_eV": null, "upper_mark_eV": -1.1}, "Gd 4f": {"electrons_per_atom": 7.1, "centre_eV": -4.85, "lower_mark_eV": -4.9, "upper_mark_eV": -4.7}, "Cu 3d": {"electrons_per_atom": 9.7, "centre_eV": -1.66, "lower_mark_eV": -3.3, "upper_mark_eV": -0.5}, "Te 5s": {"electrons_per_atom": 1.7, "centre_eV": -10.36, "lower_mark_eV": -10.5, "upper_mark_eV": -9.8}, "Te 5p": {"electrons_per_atom": 4.7, "centre_eV": -1.74, "lower_mark_eV": -3.2, "upper_mark_eV": -0.8}, "S 3p": {"electrons_per_atom": 4.8, "centre_eV": -2.86, "lower_mark_eV": -4.4, "upper_mark_eV": -0.8}}, "shares_within_0.3_eV_of_the_valence_band_top_percent": {"S 3p": 44, "Cu 3d": 43, "Te 5p": 5, "Gd 5d": 2, "Gd 4f": 2, "the rest": 3}, "shares_within_0.3_eV_of_the_conduction_band_bottom_percent": {"Gd 5d": 61, "Gd 4f": 18, "S 3p": 9, "Te 5p": 1, "Cu 3d": 1, "Te 5s": 1, "the rest": 10}, "shares_of_the_highest_filled_state_percent": {"S 3p": 48, "Cu 3d": 42, "Te 5p": 3, "Gd 4f": 2, "Gd 5d": 1, "the rest": 4}, "shares_of_the_lowest_empty_state_percent": {"Gd 5d": 68, "S 3p": 9, "Gd 4f": 6, "Cu 3d": 2, "Te 5s": 1, "the rest": 14}}, "structure": {"cell": {"a": 4.146, "b": 14.651, "c": 14.036}, "sites": [["Cs", "4c", 0, 0.0972, 0.25], ["Gd", "8f", 0, 0.352, 0.0664], ["Cu", "4c", 0, 0.8249, 0.25], ["Te", "4a", 0, 0, 0], ["S", "4c", 0, 0.4064, 0.25], ["S", "8f", 0, 0.2616, 0.6094]], "relaxed_in": "r²SCAN+rVV10", "starting_structure": "a calculated one from the Open Quantum Materials Database"}, "ground_state": {"method": "r²SCAN+rVV10", "program": "our DFT code", "energy_above_hull_meV_per_atom": 0, "magnetic_order": "antiferromagnetic"}, "notes_on_the_results": {"notes": ["Part of Gd 5d lies far down, among the s bands, which pull its lower mark down to −11.5 eV, and can pull its centre too, which comes out at −3.57 eV, so neither is given as a value.", "The highest energy at which Cs 5p holds most of the states is −7.68 eV, and the next band begins 2.50 eV above that."]}, "run_times": {"this_property": ["Our DFT code, r²SCAN+rVV10 single point with density of states (16 atoms, 147 k-points, 784-point k-mesh for the density of states, spin-polarised): 6.3 min on 16 vCPUs (Intel Xeon)."]}}